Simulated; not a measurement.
{"formula": "Ag4SnP10", "space_group": "R3m", "property": "surface energy and work function", "of": {"face": "(0 0 0 1)", "terminations": ["Ag3P, with 3 P at 0.70 Å beneath it as cut", "Ag, with 3 P at 0.08 Å beneath it as cut"]}, "method": {"name": "r²SCAN on a slab", "program": "dft", "known_error": "In our r²SCAN tests, work functions were 0.2 eV too low on average and up to 0.7 (37 faces of 16 crystals), and five elements' mean surface energies within 21% of measurement; compounds' are untested."}, "notes": ["The surface stress is rough: in our test on one face of a metal, it went from 0.8 to 1.9 N/m with the mesh and the thickness.", "The cut breaks 8.2 Ag–P (2.45 to 2.52 Å) bonds per nm², for the two new faces together.", "The slab's two sides differ, so its energy and stress are their means, and any pair of numbers is in the order of the terminations.", "The slab is bare and stoichiometric. A learned potential (PET-OMat) chose its cut and starting positions, from which r²SCAN relaxed it, with its middle held. A reconstruction may have been missed, and no other thickness was tried.", "The values leave out spin–orbit coupling."], "values": {"mean_surface_energy_J_per_m2": 0.51, "work_function_eV": [3.97, 5.14], "mean_tensile_surface_stress_averaged_over_directions_N_per_m": -0.5, "outer_atoms_move_out_from_slab_middle_A": [{"Ag": -0.25, "P": 0.16}, {"Ag": -0.46}]}, "structure": {"cell": {"a": 7.491, "c": 18.731}, "sites": [["Ag", "3a", 0, 0, 0], ["Ag", "9b", 0.1359, 0.8641, 0.463], ["Sn", "3a", 0, 0, 0.5859], ["P", "3a", 0, 0, 0.1308], ["P", "9b", 0.1544, 0.8456, 0.329], ["P", "9b", 0.1745, 0.8255, 0.8341], ["P", "9b", 0.1746, 0.8254, 0.9504]], "relaxed_in": "r²SCAN", "starting_structure": "a calculated one, made by putting other elements into a structure from the Materials Project or the Crystallography Open Database and relaxing it with the learned potential PET-OMat", "slab": {"atoms": 30, "thickness_A": 12.5, "surface_cell": {"a": 7.49, "b": 7.49, "gamma": 120.0}}}, "ground_state": {"method": "r²SCAN", "program": "dft", "energy_above_hull_meV_per_atom": 5, "magnetic_order": "none"}, "run_times": {"this_property": ["The learned potential PET-OMat, first guess at the structure, which DFT may not use (15 atoms): 9 s on 4 vCPUs (Intel Xeon).", "The learned potential PET-OMat, screening and relaxations of candidate slabs, 3 runs (at most 112 atoms): from 2.5 min (1 face) to 4.8 min (12 faces) on 16 vCPUs (AMD EPYC), summing to 10 min.", "r²SCAN relaxation in a fixed cell, 3 runs (cell with vacuum): from 27 s (30 atoms, 25 k-points, 6 steps) to 52 s (45 atoms, 20 k-points, 6 steps) on 16 vCPUs (AMD EPYC), summing to 1.9 min.", "r²SCAN single point, 6 runs: from 19 s (30 atoms, 64 k-points, cell with vacuum) to 1.7 min (45 atoms, 48 k-points, cell with vacuum) on 16 vCPUs (AMD EPYC), summing to 5.8 min.", "Together these used 4.8 vCPU-hours.", "These runs were for 3 cuts of its faces together."]}}